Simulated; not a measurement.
{"series": "TiCp2* → Ti(cyclo[CCHCHCHCH])(Cp)* + H* (Cp is cyclopentadienyl, C5H5), on the clean faces of conductors", "what_changes": "the face", "about": "These values are gathered from the members' own records, and the series may have further members that aren't given here. A pair of members is compared in the methods that have both. The methods disagree on it if two put it in opposite orders, each by more than any stated margin, and it's otherwise too close to tell if one is within that margin. Signs are counted likewise. A percentage is null where the mean size is within the margin. Agreement between methods doesn't show that they're right.", "quantities": [{"quantity": "the reaction's energy, in eV", "methods_and_checks": ["Plane-wave PAW DFT. rev-vdW-DF2 made the structures and vibrations, from starts that learned potentials proposed, and r²SCAN+rVV10, optB88-vdW and RPBE are single points on those structures. optB88-vdW is close kin to rev-vdW-DF2, so their agreement shows little, and RPBE has no dispersion, so it binds large fragments too weakly. A star marks what is adsorbed. Each fragment is alone in its cell on a clean face, where a film that grows is crowded and rough. Energies are electronic, with no zero-point energy unless they say so. Against 9 binding energies of H, O and small molecules on Ru, Rh and Ir, derived from measurements, the mean absolute error was 0.33 eV (29% of the mean size) in rev-vdW-DF2, 0.49 (43%) in r²SCAN+rVV10, 0.33 (29%) in optB88-vdW and 0.29 (25%) in RPBE. In rev-vdW-DF2, all of them were too strong. RPBE's error is mostly that of NH₃ and two alkanes, which it binds too weakly or not at all. In rev-vdW-DF2, 7 differences between them of over 0.2 eV (0.61 on average) were 25% off, and 100% had the right sign. So rev-vdW-DF2 missed our pass mark (0.2 eV and 25%, with differences under 50% off and 85% right in sign). Trends between faces are barely tested. No measured case had a halogen, a precursor or a large ligand, or was on Mo or a compound. In all 26 whole reactions that were checked against tabulated enthalpies (of metal halides, carbonyls and RuO₄), all four methods put the way from the gaseous precursor to the film too far uphill, by a mean 1.6 to 1.9 eV a molecule (47% to 57% of the mean size). Their spread doesn't show this error, and how it's shared among the steps is unknown."], "members": [{"member": "Al₃Ti(110)", "rev-vdW-DF2": -0.3, "r²SCAN+rVV10": -0.37, "optB88-vdW": -0.33, "RPBE": -0.23}, {"member": "C49-TiSi₂(021)", "note": "TiCp2* moves an atom of the slab by 1.41 Å, so it doesn't simply lie on the face as that was cut.", "rev-vdW-DF2": -1.11, "r²SCAN+rVV10": -1.15, "optB88-vdW": -1.01, "RPBE": -0.92}, {"member": "C54-TiSi₂(111)", "rev-vdW-DF2": -0.66, "r²SCAN+rVV10": -0.5, "optB88-vdW": -0.53, "RPBE": 0.01}, {"member": "C54-TiSi₂(131)", "note": "TiCp2* has a ring that lies on the slab, and holds its Ti by only one carbon, so it's well on the way to splitting. Ti(cyclo[CCHCHCHCH])(Cp)* has a ring that lies on the slab, and holds its Ti by only one carbon, so it's well on the way to splitting.", "rev-vdW-DF2": 0.03, "r²SCAN+rVV10": 0.04, "optB88-vdW": 0.02, "RPBE": 0.04}, {"member": "TiN(100)", "rev-vdW-DF2": 0.33, "r²SCAN+rVV10": 0.03, "optB88-vdW": 0.23, "RPBE": 0.14}, {"member": "TiSi(210)", "note": "TiCp2* moves an atom of the slab by 0.76 Å, so it doesn't simply lie on the face as that was cut. Ti(cyclo[CCHCHCHCH])(Cp)* has a ring that lies on the slab, and holds its Ti by only one carbon, so it's well on the way to splitting.", "rev-vdW-DF2": -0.36, "r²SCAN+rVV10": -0.32, "optB88-vdW": -0.27, "RPBE": -0.15}, {"member": "Ti₅Si₃(0001)", "note": "TiCp2* has no spin in r²SCAN+rVV10, which would make the slab a stronger magnet. Its energy includes rev-vdW-DF2's change with spin less the clean slab's, of -0.03 eV. TiCp2* had the program's warning on its electronic state: unconfirmed state. Ti(cyclo[CCHCHCHCH])(Cp)* has no spin in r²SCAN+rVV10, which would make the slab a stronger magnet. Its energy includes rev-vdW-DF2's change with spin less the clean slab's, of -0.04 eV. Ti(cyclo[CCHCHCHCH])(Cp)* had the program's warning on its electronic state: changed order, unconfirmed state. Ti(cyclo[CCHCHCHCH])(Cp)* has a ring that lies on the slab, and holds its Ti by only one carbon, so it's well on the way to splitting. H* has no spin in r²SCAN+rVV10, which would make the slab a stronger magnet. Its energy includes rev-vdW-DF2's change with spin less the clean slab's, of -0.03 eV. H* had the program's warning on its electronic state: changed order, unconfirmed state.", "rev-vdW-DF2": -1.16, "r²SCAN+rVV10": -1.19, "optB88-vdW": -1.13, "RPBE": -1.44}], "agreement": {"margin": 0.05, "all methods but RPBE": {"on_each_member's_sign": {"agree": 5, "disagree": 0, "too_close_to_tell": 2}, "on_each_pair's_order": {"agree": 18, "disagree": 1, "too_close_to_tell": 2}}, "all methods": {"on_each_member's_sign": {"agree": 4, "disagree": 0, "too_close_to_tell": 3}, "on_each_pair's_order": {"agree": 15, "disagree": 3, "too_close_to_tell": 3}}, "r²SCAN+rVV10 against rev-vdW-DF2": {"on_each_member's_sign": {"agree": 5, "disagree": 0, "too_close_to_tell": 2}, "on_each_pair's_order": {"agree": 18, "disagree": 0, "too_close_to_tell": 3}, "mean_difference": -0.0329, "mean_absolute_difference_as_percent_of_the_mean_size": 16.5, "mean_absolute_difference_in_changes_between_members_as_percent_of_their_mean_size": 23.2}, "optB88-vdW against rev-vdW-DF2": {"on_each_member's_sign": {"agree": 6, "disagree": 0, "too_close_to_tell": 1}, "on_each_pair's_order": {"agree": 19, "disagree": 1, "too_close_to_tell": 1}, "mean_difference": 0.03, "mean_absolute_difference_as_percent_of_the_mean_size": 12.4, "mean_absolute_difference_in_changes_between_members_as_percent_of_their_mean_size": 14.8}, "RPBE against rev-vdW-DF2": {"on_each_member's_sign": {"agree": 5, "disagree": 0, "too_close_to_tell": 2}, "on_each_pair's_order": {"agree": 16, "disagree": 3, "too_close_to_tell": 2}, "mean_difference": 0.0971, "mean_absolute_difference_as_percent_of_the_mean_size": 41.0, "mean_absolute_difference_in_changes_between_members_as_percent_of_their_mean_size": 53.9}}}, {"quantity": "the barrier, as the rise from the reactants to the highest of them, the top and the products, in eV", "methods_and_checks": ["Plane-wave PAW DFT. rev-vdW-DF2 made the structures and vibrations, from starts that learned potentials proposed, and r²SCAN+rVV10, optB88-vdW and RPBE are single points on those structures. optB88-vdW is close kin to rev-vdW-DF2, so their agreement shows little, and RPBE has no dispersion, so it binds large fragments too weakly. A star marks what is adsorbed. Each fragment is alone in its cell on a clean face, where a film that grows is crowded and rough. Energies are electronic, with no zero-point energy unless they say so. Against 15 barriers of small molecules on Ru, Rh, Ir and NiAl, derived from measurements (three are those of functionals that match molecular beams, one of them RPBE), the mean absolute error was 0.41 eV (46% of the mean size) in rev-vdW-DF2, 0.50 (55%) in r²SCAN+rVV10, 0.35 (39%) in optB88-vdW and 0.16 (18%) in RPBE. On average rev-vdW-DF2 put the 7 from the gas 0.56 eV (77%) too low, the 5 splittings on the surface 0.29 eV (31%) too low and the 3 recombinations 0.28 eV (22%) too high. In rev-vdW-DF2, 29 differences between them of over 0.2 eV (0.87 on average) were 58% off, and 86% had the right sign. So rev-vdW-DF2 missed our pass mark (0.2 eV and 25%, with differences under 50% off and 85% right in sign). RPBE met it. Trends between faces are barely tested. No measured case had a halogen, a precursor or a large ligand, or was on Mo or a silicide. In all 26 whole reactions that were checked against tabulated enthalpies (of metal halides, carbonyls and RuO₄), all four methods put the way from the gaseous precursor to the film too far uphill, by a mean 1.6 to 1.9 eV a molecule (47% to 57% of the mean size). Their spread doesn't show this error, and how it's shared among the steps is unknown."], "members": [{"member": "Al₃Ti(110)", "rev-vdW-DF2": 0.7, "r²SCAN+rVV10": 0.79, "optB88-vdW": 0.77, "RPBE": 0.92}, {"member": "C49-TiSi₂(021)", "note": "TiCp2* moves an atom of the slab by 1.41 Å, so it doesn't simply lie on the face as that was cut. The top moves an atom of the slab by 1.32 Å, so it doesn't simply lie on the face as that was cut.", "rev-vdW-DF2": 0.25, "r²SCAN+rVV10": 0.25, "optB88-vdW": 0.3, "RPBE": 0.35}, {"member": "C54-TiSi₂(111)", "rev-vdW-DF2": 0.43, "r²SCAN+rVV10": 0.61, "optB88-vdW": 0.6, "RPBE": 1.04}, {"member": "C54-TiSi₂(131)", "note": "TiCp2* has a ring that lies on the slab, and holds its Ti by only one carbon, so it's well on the way to splitting. Ti(cyclo[CCHCHCHCH])(Cp)* has a ring that lies on the slab, and holds its Ti by only one carbon, so it's well on the way to splitting.", "rev-vdW-DF2": 0.88, "r²SCAN+rVV10": 0.93, "optB88-vdW": 0.93, "RPBE": 0.94}, {"member": "TiN(100)", "rev-vdW-DF2": 0.71, "r²SCAN+rVV10": 0.64, "optB88-vdW": 0.77, "RPBE": 0.68}, {"member": "TiSi(210)", "note": "TiCp2* moves an atom of the slab by 0.76 Å, so it doesn't simply lie on the face as that was cut. Ti(cyclo[CCHCHCHCH])(Cp)* has a ring that lies on the slab, and holds its Ti by only one carbon, so it's well on the way to splitting.", "rev-vdW-DF2": 0.65, "r²SCAN+rVV10": 0.57, "optB88-vdW": 0.6, "RPBE": 0.35}, {"member": "Ti₅Si₃(0001)", "note": "TiCp2* has no spin in r²SCAN+rVV10, which would make the slab a stronger magnet. Its energy includes rev-vdW-DF2's change with spin less the clean slab's, of -0.03 eV. TiCp2* had the program's warning on its electronic state: unconfirmed state. Ti(cyclo[CCHCHCHCH])(Cp)* has no spin in r²SCAN+rVV10, which would make the slab a stronger magnet. Its energy includes rev-vdW-DF2's change with spin less the clean slab's, of -0.04 eV. Ti(cyclo[CCHCHCHCH])(Cp)* had the program's warning on its electronic state: changed order, unconfirmed state. Ti(cyclo[CCHCHCHCH])(Cp)* has a ring that lies on the slab, and holds its Ti by only one carbon, so it's well on the way to splitting. H* has no spin in r²SCAN+rVV10, which would make the slab a stronger magnet. Its energy includes rev-vdW-DF2's change with spin less the clean slab's, of -0.03 eV. H* had the program's warning on its electronic state: changed order, unconfirmed state. The top has no spin in r²SCAN+rVV10, which would make the slab a stronger magnet. Its energy includes rev-vdW-DF2's change with spin less the clean slab's, of 0.00 eV. The top had the program's warning on its electronic state: unconfirmed state.", "rev-vdW-DF2": 0.76, "r²SCAN+rVV10": 0.68, "optB88-vdW": 0.78, "RPBE": 0.55}], "agreement": {"margin": 0.05, "all methods but RPBE": {"on_each_member's_sign": {"agree": 7, "disagree": 0}, "on_each_pair's_order": {"agree": 15, "disagree": 1, "too_close_to_tell": 5}}, "all methods": {"on_each_member's_sign": {"agree": 7, "disagree": 0}, "on_each_pair's_order": {"agree": 10, "disagree": 6, "too_close_to_tell": 5}}, "r²SCAN+rVV10 against rev-vdW-DF2": {"on_each_member's_sign": {"agree": 7, "disagree": 0}, "on_each_pair's_order": {"agree": 15, "disagree": 1, "too_close_to_tell": 5}, "mean_difference": 0.0129, "mean_absolute_difference_as_percent_of_the_mean_size": 12.6, "mean_absolute_difference_in_changes_between_members_as_percent_of_their_mean_size": 47.5}, "optB88-vdW against rev-vdW-DF2": {"on_each_member's_sign": {"agree": 7, "disagree": 0}, "on_each_pair's_order": {"agree": 16, "disagree": 0, "too_close_to_tell": 5}, "mean_difference": 0.0529, "mean_absolute_difference_as_percent_of_the_mean_size": 10.7, "mean_absolute_difference_in_changes_between_members_as_percent_of_their_mean_size": 29.5}, "RPBE against rev-vdW-DF2": {"on_each_member's_sign": {"agree": 7, "disagree": 0}, "on_each_pair's_order": {"agree": 10, "disagree": 6, "too_close_to_tell": 5}, "mean_difference": 0.0643, "mean_absolute_difference_as_percent_of_the_mean_size": 34.9, "mean_absolute_difference_in_changes_between_members_as_percent_of_their_mean_size": 142.5}}}]}